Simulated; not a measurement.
{"formula": "C12H12Cu3N8", "space_group": "P-1", "property": "refractive index and optical absorption", "method": {"name": "r²SCAN+rVV10 by independent particles, moved to HSE06's gap, without excitons, local fields, phonons or spin–orbit coupling", "program": "dft", "known_error": "We have no test on magnets, and in our tests on 54 other crystals with direct gaps over 1.2 eV, it missed the refractive index measured below the gap by 3% on average."}, "notes": ["The onsets share the error of HSE06's gap. In our tests on 44 magnetic insulators of 3d metals, HSE06 missed the measured gap, mostly an edge of absorption, by 0.7 eV on average, and was usually too wide.", "Coordinates of k are in the reciprocal axes of the conventional cell.", "The remaining notes are on the crystal's structure and ground state.", "Without a U, the gap in r²SCAN+rVV10 of a compound with moments on an open d shell can be several times too narrow.", "r²SCAN+rVV10 can choose the wrong magnetic order, or give one to a crystal that really has none."], "caution": "Some of these results are doubtful; see the notes after them.", "values": {"refractive_index_at_long_wavelengths": 1.81, "electronic_permittivity": 3.28, "refractive_index_at_589_nm": 1.85, "refractive_index_at_589_nm_by_polarisation": {"at 20° from b": 1.75, "at 22° from a": 1.84, "at 14° from c": 1.95}, "birefringence_at_long_wavelengths": 0.191, "birefringence_at_589_nm": 0.205, "abbe_number": 29, "onset_of_direct_absorption_at_1_per_μm_eV": 3.14, "onset_above_band_gap_eV": 0.09, "onset_of_direct_absorption_at_10_per_μm_eV": 5.75, "direct_absorption_at_589_nm_per_μm": 0, "efficiency_of_an_ideal_solar_cell_0.5_μm_thick_by_direct_absorption_percent": 2.0}, "structure": {"cell": {"a": 5.426, "b": 6.462, "c": 10.017, "alpha": 105.51, "beta": 89.34, "gamma": 90.46}, "sites": [["Cu", "1a", 0, 0, 0], ["Cu", "1c", 0, 0.5, 0], ["Cu", "1f", 0.5, 0, 0.5], ["C", "2i", 0.0467, 0.4205, 0.7025], ["C", "2i", 0.0708, 0.6952, 0.4141], ["C", "2i", 0.2195, 0.9525, 0.7384], ["C", "2i", 0.2817, 0.7248, 0.236], ["C", "2i", 0.453, 0.8039, 0.8592], ["C", "2i", 0.435, 0.213, 0.2668], ["N", "2i", 0.0888, 0.5979, 0.1839], ["N", "2i", 0.2336, 0.9105, 0.8622], ["N", "2i", 0.2782, 0.7884, 0.3748], ["N", "2i", 0.4155, 0.8819, 0.6574], ["H", "2i", 0.0234, 0.7146, 0.5213], ["H", "2i", 0.0668, 0.0339, 0.7078], ["H", "2i", 0.217, 0.5101, 0.7127], ["H", "2i", 0.2623, 0.287, 0.3065], ["H", "2i", 0.4238, 0.7703, 0.173], ["H", "2i", 0.4856, 0.253, 0.0551]], "relaxed_in": "r²SCAN+rVV10", "starting_structure": "a measured one from the Crystallography Open Database"}, "ground_state": {"method": "r²SCAN+rVV10", "program": "dft", "energy_above_hull_meV_per_atom": 207, "magnetic_order": "ferromagnetic", "kind_of_order_is_decided_in_this_method": false}, "notes_on_the_results": {"notes": ["Every transition is moved up by 1.87 eV, which makes the least direct gap 3.14 eV, as in HSE06. The band gap in HSE06 is 3.05 eV, and without a phonon or the flip of a spin nothing is absorbed between the two.", "The transition across r²SCAN+rVV10's least direct gap, at the zone-boundary point k = (0.5, 0, 0.5), is forbidden or nearly so: its Kane energy 2|p|²/m is under 0.01 eV. The first transition at that point whose mean Kane energy is 1 eV or more lies 2.27 eV higher.", "Some polarisation reaches 1 per μm at 3.14 eV, but from 4.86 to 5.09 eV none does, and only at 5.71 eV do they all. The first polarisation lies at 28° from c and the last at 13° from a, 85° apart. In between, the strongest absorption falls back to 0.11 per μm, at 5.03 eV.", "Up to 10 eV, the mean ε₂, smoothed, has peaks of 0.18 at 4.5 eV and 4.9 at 7.0 eV.", "Sunlight (AM1.5G) offers 1.6 mA/cm² above the band gap of 3.05 eV, of which a film 500 nm thick on a mirror, with no reflection at its front, absorbs 0.8 by direct transitions. With only the radiative loss of a perfect absorber with that gap, a film's efficiency would be 2.0%. That is as uncertain as the absorption near the edge.", "The shift exceeds the gap that it corrects, so the strength of the absorption near the edge is uncertain. Where that absorption is strong, the index is uncertain too, even at long wavelengths. In a magnet one shift for all transitions is crude, and those within an ion's own shell, which colour many such crystals, are missing. Local fields would lower the index and the absorption most for light polarised perpendicular to its layers. In our tests on four layered semiconductors, that index less the one within the layers was 0.2 to 0.6 too high, so a large birefringence may be half the real one, and a small one many times too small or of the wrong sign.", "A weaker band lies below the main absorption, and the onset at 1 per μm may be either's.", "The remaining notes are on the crystal's structure and ground state.", "Its volume ends 6% smaller than in the measured structure from which it began. The calculation leaves out thermal and zero-point expansion.", "The magnetic order is undecided, since the lowest states are too close to rank with confidence."]}, "run_times": {"this_property": ["HSE06 single point with band energies (35 atoms, 24 k-points, bands at 5 k-points, spin-polarised): 97 s on 16 vCPUs (AMD EPYC).", "r²SCAN+rVV10 single point with independent-particle optics, 2 runs (35 atoms, 144 k-points, spin-polarised): 72 s (1 k-point for the optics, 42 empty bands) and 20 min (84 empty bands) on 16 vCPUs (AMD EPYC).", "Together these used 6.0 vCPU-hours."]}}